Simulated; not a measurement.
{"formula": "ErCu2Si2", "space_group": "I4/mmm", "property": "plasma frequency and Fermi velocity", "method": {"name": "r²SCAN", "program": "Our DFT code and BoltzTraP2 26.3.1", "known_error": "In our tests on 28 metals, its plasma frequencies missed the measured ones by 13% in the median and were mostly too high, most of all in the magnets Fe and FeSn, at 1.7 and 2.6 times the measured."}, "notes": ["BoltzTraP2 interpolated the bands from 264 irreducible k-points. The sums over the Fermi surface are at 300 K, without spin–orbit coupling. The plasma frequency is Drude's, unscreened. All electrons are taken to have one mean free path λ, which isn't calculated. Correlations that make electrons heavier are left out.", "The remaining notes are on the crystal's structure and ground state.", "Er is calculated as trivalent, with its 4f electrons held in the core, so their moment and levels are left out. Its PAW file is pslibrary's, regenerated with an added f projector that was set by agreement with VASP."], "structure": {"cell": {"a": 3.927, "c": 9.907}, "sites": [["Er", "2a", 0, 0, 0], ["Cu", "4d", 0, 0.5, 0.25], ["Si", "4e", 0, 0, 0.3825]], "relaxed_in": "r²SCAN", "starting_structure": "a calculated one from the Materials Project"}, "values": {"plasma_frequency_eV": 4.9, "rms_fermi_velocity_1e5_m_per_s": 7.82, "resistivity_times_mean_free_path_1e-16_ohm_m2": 17.0, "lowest_plasma_frequency_eV": 4.63, "highest_plasma_frequency_eV": 5.02, "resistivity_times_mean_free_path_along_best_axis_1e-16_ohm_m2": 16.0, "resistivity_times_mean_free_path_along_worst_axis_1e-16_ohm_m2": 17.5}, "ground_state": {"method": "r²SCAN", "program": "our DFT code", "energy_above_hull_meV_per_atom": 0, "magnetic_order_without_4f_moments": "none"}, "repeats": [{"of": "a sum over the Fermi surface", "report": ["Fermi surface at 300 K, on the structure that our DFT code relaxed, by BoltzTraP2 on VASP's bands in r²SCAN without spin–orbit coupling.", "The plasma frequency is 5.02 eV in the ab plane and 4.63 along c, with a root mean square of 4.90. The root-mean-square velocity is 7.83 × 10⁵ m/s.", "With one mean free path for all electrons, the resistivity times that path is 17.5 × 10⁻¹⁶ Ω m² in the ab plane and 16.0 along c, with a harmonic mean of 17.0.", "Each run chooses its own uniform k-mesh, which here has 3,087 points, so part of any difference from another run may be the mesh's.", "The f projector that our DFT code uses for Er was set by agreement with VASP, so the two codes aren't wholly independent here."], "run_times": {"this_calculation": ["BoltzTraP2, band interpolation and Boltzmann transport, 2 runs (5 atoms, 2 bands): 5 s (100 irreducible k-points) and 6 s (264 irreducible k-points) on 4 vCPUs (AMD EPYC)."]}}], "notes_on_the_results": {"notes": ["The plasma frequency is 5.02 eV in the ab plane and 4.63 along c, with a root mean square of 4.90.", "The resistivity times λ is 17.5 × 10⁻¹⁶ Ω m² in the ab plane and 16.0 along c, with a harmonic mean of 17.0."]}, "run_times": {"this_property": ["Our DFT code, r²SCAN single point with band energies, 3 runs (5 atoms, 576 k-points): from 7 s (bands at 100 k-points) to 12 s (bands at 320 k-points) on 4 vCPUs (AMD EPYC), summing to 29 s.", "BoltzTraP2, band interpolation and Boltzmann transport, 2 runs (5 atoms, 2 bands): 7 s (100 irreducible k-points) and 8 s (264 irreducible k-points) on 4 vCPUs (AMD EPYC).", "Together these used 2.9 vCPU-minutes."]}}